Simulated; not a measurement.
{"formula": "Zr8CoNi2", "space_group": "I4/mmm", "property": "altermagnetism and spin splitting", "method": {"name": "r²SCAN", "program": "dft", "known_error": "Its classing of a given order agreed with a second analysis for all 137 antiferromagnets in our tests, so it is as sure as the calculated order and structure."}, "notes": ["In the calculated order, spins are opposed in half of the Co–Co pairs at 4.53 Å and in all at 6.41 Å. The real crystal's pattern can be another.", "The remaining notes are on the crystal's structure and ground state.", "r²SCAN puts the magnetic metals Cr, Fe and Co too low in energy beside many of their compounds, so one that has been made can seem unstable, most of all where that element is among its competing phases.", "r²SCAN can give a metal moments that are too large, or that the real one lacks, and can choose the wrong order."], "values": {"is_altermagnet": false, "largest_spin_moment_within_a_sphere_μB": 1.1}, "structure": {"cell": {"a": 4.534, "c": 21.24}, "sites": [["Zr", "4e", 0, 0, 0.1722], ["Zr", "4e", 0, 0, 0.3244], ["Zr", "8g", 0, 0.5, 0.0728], ["Co", "2a", 0, 0, 0], ["Ni", "4d", 0, 0.5, 0.25]], "relaxed_in": "r²SCAN", "starting_structure": "a calculated one from the Alexandria database"}, "ground_state": {"method": "r²SCAN", "program": "dft", "energy_above_hull_meV_per_atom": 114, "magnetic_order": "antiferromagnetic"}, "notes_on_the_results": {"notes": ["It isn't an altermagnet, since a translation takes one spin's atoms to the other's, which makes the two spins' bands the same at every k-point. None of the orders that were searched is one."]}}